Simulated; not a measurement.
{"formula": "BaPt2", "space_group": "P6/mmm", "property": "optical response and colour of a metal", "method": {"name": "r²SCAN", "program": "dft", "known_error": "In our tests on 21 metals, its reflectance near 633 nm missed the measured one by 4 percentage points in the median, but by 19 to 28 in copper, TiN and AuAl₂, and in an earlier test by 38 in VN."}, "notes": ["The spectrum is that of independent particles, without local fields or spin–orbit coupling. The free electrons' damping isn't calculated, but taken as 0.1 eV. The transitions between bands are smeared by 0.1 eV, and their lifetimes, which would smooth peaks and dips, are left out.", "A reflectance is a flat surface's at normal incidence, and the colour is that of its mirror reflection in daylight. They and ε are means over polarisations. The film is free-standing and has that mean ε, and the sunlight is AM1.5G. The sphere is far smaller than the wavelength, and a value for a range is a mean over photon energy.", "The lowest plasmon is taken as the first energy at which ε₁ rises through zero with an ε₂ under 2, or under 5 if that zero is sharp. The strongest peak of energy loss can lie far higher. Over 8 eV ε₁ often grazes zero, so the plasmon can be many eV wide, and another zero could have counted. Its energy hasn't been tested against measurement."], "structure": {"cell": {"a": 4.419, "c": 4.59}, "sites": [["Ba", "1a", 0, 0, 0], ["Pt", "2d", "1/3", "2/3", 0.5]], "relaxed_in": "r²SCAN", "starting_structure": "a calculated one from the Alexandria database"}, "values": {"unscreened_plasma_energy_of_free_electrons_eV": 1.15, "polarisation_of_plasmon_and_onset": "none, as they are those of the mean ε", "lowest_plasmon_eV": 8.37, "interband_onset_eV": null, "reflectance_percent": {"450 nm": 48, "550 nm": 46, "633 nm": 48, "650 nm": 48}, "permittivity_at_633_nm": {"ε1": 9.0, "ε2": 19}, "interband_ε2": {"0.5 eV": 2.0, "0.75 eV": 3.4, "1 eV": 4.8, "1.25 eV": 13, "1.5 eV": 21, "2 eV": 19, "3 eV": 15, "5 eV": 5.2}, "colour_CIELAB": {"L*": 74, "a*": 1, "b*": -2, "C*": 2}, "sunlight_absorbed_by_an_opaque_piece_percent": 54, "daylight_through_a_10_nm_film_percent": 24, "width_of_hyperbolic_range_eV": 0.0, "absorption_of_a_small_sphere_in_water_um2_per_um3": {"400 to 700 nm": 9.0, "700 to 1350 nm": 1.7}, "mean_interband_ε2_from_800_to_2500_nm": 8.7}, "ground_state": {"method": "r²SCAN", "program": "dft", "energy_above_hull_meV_per_atom": 17, "magnetic_order": "none"}, "notes_on_the_results": {"notes": ["The free electrons' plasma energy is 1.15 eV (1.1 across c and 1.2 along c). The mean ε₁ first rises through zero at 0.24 eV, but with an ε₂ of 14 that is too damped to count as a plasmon. The lowest zero that is sharp, or has little loss, is the plasmon at 8.37 eV. By axis, the lowest plasmons are: 7.60 eV (a zero at 0.21 eV is too damped) across c and none under 8 eV (a zero at 0.35 eV is too damped) along c.", "Up to 8 eV, the mean ε₂ of the transitions between bands has local peaks of 22 at 1.8 eV and 7.0 at 5.3 eV. It is already over 1 at 0.3 eV, the lowest energy that is looked at, so no onset is given. A clear window, in which it stays under 1 just above the plasmon, is looked for only where the plasmon lies under 5 eV.", "At 633 nm, by axis, ε is 7.1 + 27i across c and 13 + 3.4i along c. Depending on the polarisation, it reflects 55% across c and 33% along c, a contrast of 23 points by the unrounded values.", "Between 0.5 and 5 eV, a small sphere of it in water absorbs with its most prominent peak at 4.92 eV, where its cross-section for each volume is 95 μm² per μm³ and ε is −2.4 + 4.1i for the polarisation that absorbs most. The sphere's plasmon needs ε₁ near −3.5 and a small ε₂.", "From 2.79 eV to 5.57 eV, ε₁ is negative for one polarisation and positive for another, and that is the widest of several such stretches. But to count as hyperbolic it has to be larger in size than ε₂ in both, and no such range is 0.05 eV wide. Within that stretch it comes nearest at 3.98 eV, where ε is −6.0 + 9.9i across c and 6.8 + 11i along c.", "The remaining notes are on the crystal's structure and ground state.", "The crystal lies 17 meV per atom above another structure of this formula, one from the Materials Project in space group Fd-3m.", "Spin–orbit coupling takes the ground state's density of states at the Fermi level from 0.11 to 0.18 per eV per atom."]}, "run_times": {"this_property": ["r²SCAN single point with independent-particle optics (3 atoms, 10×10×10 k-mesh, 62 bands, k·p interpolation between the k-points): 44 s on 4 vCPUs (Intel Xeon)."]}}